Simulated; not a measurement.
{"formula": "Sr3Pd4Bi4", "space_group": "Immm", "property": "surface energy and work function", "of": {"face": "(1 0 0)", "termination": "Sr3Pd4Bi4, with Sr3Pd4Bi4 at 2.30 Å beneath it as cut"}, "method": {"name": "r²SCAN+rVV10 on a slab", "program": "dft", "known_error": "In our r²SCAN tests, work functions were 0.2 eV too low on average and up to 0.7 (37 faces of 16 crystals), and five elements' mean surface energies within 21% of measurement; compounds' are untested."}, "notes": ["The surface stress is rough: in our test on one face of a metal, it went from 0.8 to 1.9 N/m with the mesh and the thickness.", "The cut breaks 15.5 Sr–Bi (3.48 to 3.65 Å), 12.4 Sr–Pd (3.46 to 3.64 Å), 3.1 Pd–Bi (2.73 Å) and 3.1 Pd–Pd (3.32 Å) bonds per nm², for the two new faces together.", "The slab is bare and stoichiometric. A learned potential (PET-OMat) chose its cut and starting positions, from which r²SCAN+rVV10 relaxed it, with its middle held. A reconstruction may have been missed, and no other thickness was tried.", "The values leave out spin–orbit coupling."], "structure": {"cell": {"a": 4.606, "b": 4.783, "c": 27.028}, "sites": [["Sr", "2a", 0, 0, 0], ["Sr", "4j", 0.5, 0, 0.3471], ["Pd", "4i", 0, 0, 0.2514], ["Pd", "4j", 0.5, 0, 0.0981], ["Bi", "4i", 0, 0, 0.4438], ["Bi", "4j", 0.5, 0, 0.1972]], "relaxed_in": "r²SCAN+rVV10", "starting_structure": "a calculated one from the Alexandria database", "slab": {"atoms": 55, "thickness_A": 11.5, "surface_cell": {"a": 4.78, "b": 27.03, "gamma": 90.0}}}, "values": {"surface_energy_J_per_m2": 0.9, "work_function_eV": 3.54, "tensile_surface_stress_averaged_over_directions_N_per_m": 0.5, "outer_atoms_move_out_from_slab_middle_A": {"Pd": {"least": -0.41, "greatest": -0.18}, "Bi": {"least": 0.07, "greatest": 0.4}, "Sr": {"least": -0.47, "greatest": -0.09}}}, "ground_state": {"method": "r²SCAN+rVV10", "program": "dft", "energy_above_hull_meV_per_atom": 41, "magnetic_order": "none"}, "run_times": {"this_property": ["The learned potential PET-OMat, first guess at the structure, which DFT may not use (11 atoms): 9 s on 4 vCPUs (Intel Xeon).", "The learned potential PET-OMat, screening and relaxations of candidate slabs, 3 runs (at most 112 atoms): from 80 s (1 face) to 7.4 min (14 faces) on 16 vCPUs, summing to 11 min.", "r²SCAN+rVV10 relaxation in a fixed cell, 3 runs (16 k-points, cell with vacuum): from 2.6 min (44 atoms, 6 steps) to 3.0 min (55 atoms, 8 steps) on 16 vCPUs (Intel Xeon), summing to 8.4 min.", "r²SCAN+rVV10 single point, 6 runs: from 18 s (11 atoms, 672 k-points) to 2.8 min (55 atoms, 24 k-points, cell with vacuum) on 16 vCPUs, summing to 10 min.", "Together these used 8.0 vCPU-hours.", "These runs were for 3 cuts of its faces together."]}}